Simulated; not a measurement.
{"formula": "BiGaGeO5", "space_group": "C2/c", "property": "Bader charges", "method": {"name": "r²SCAN, with Bader's analysis of the density", "program": "our DFT code", "known_error": "In our tests on over 100 crystals, our DFT code's and VASP's mean charges of an element differed by 0.01 e in the median, and by about 0.3 e at most, in perchlorates, where our DFT code's match a calculation with all the electrons."}, "notes": ["A Bader charge is not an oxidation state: in a salt it's usually smaller, and in an alloy it also counts how the atoms share the space.", "Our own script averages the atoms' charges, and gives any maximum of the density on a bond between two like atoms of a non-metal or metalloid to those atoms.", "The values leave out spin–orbit coupling.", "The remaining notes are on the crystal's structure and ground state.", "With spin–orbit coupling a gap in r²SCAN is usually too narrow, so it needn't be nearer the real one than the gap without."], "values": {"mean_charges_e": {"Bi": 2.03, "Ga": 2.05, "Ge": 2.43, "O": -1.3}, "mean_basin_volumes_Å3": {"Bi": 17.4, "Ga": 7.0, "Ge": 7.7, "O": 13.1}}, "structure": {"cell": {"a": 6.681, "b": 9.073, "c": 6.985, "beta": 112.54}, "sites": [["Bi", "4e", 0, 0.3136, 0.25], ["Ga", "4a", 0, 0, 0], ["Ge", "4e", 0, 0.6758, 0.25], ["O", "4e", 0, 0.076, 0.25], ["O", "8f", 0.1097, 0.2107, 0.6069], ["O", "8f", 0.192, 0.4332, 0.9364]], "relaxed_in": "r²SCAN", "starting_structure": "a calculated one from the Alexandria database"}, "ground_state": {"method": "r²SCAN", "program": "our DFT code", "energy_above_hull_meV_per_atom": 39, "magnetic_order": "none"}, "notes_on_the_results": {"notes": ["The remaining notes are on the crystal's structure and ground state.", "Without spin–orbit coupling, a wide gap in r²SCAN of an oxide of Bi is typically within about 10% of the measured edge of absorption."]}, "run_times": {"this_property": ["Our DFT code, r²SCAN single point with Bader charges (16 atoms, 192 k-points): 9 s on 16 vCPUs (AMD EPYC)."]}}